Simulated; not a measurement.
{"formula": "SrZn2", "space_group": "P6_3/mmc", "property": "vacancy", "of": {"defect": "Sr vacancy", "charge": 0}, "method": {"name": "r²SCAN supercell, relaxed in a fixed cell", "program": "dft", "known_error": "In 25 pure metals the vacancy's energy was 0.3 eV from the measured one on average and up to 1.1 eV off; no alloy or metallic compound was checked, and of magnetic compounds only two oxides, whose O vacancies were 0.3 and 0.9 eV too high."}, "structure": {"cell": {"a": 5.877, "c": 8.92}, "sites": [["Sr", "4f", "1/3", "2/3", 0.0512], ["Zn", "2a", 0, 0, 0], ["Zn", "6h", 0.8471, 0.6942, 0.25]], "relaxed_in": "r²SCAN", "starting_structure": "a calculated one from the Open Quantum Materials Database"}, "values": {"formation_energy_with_its_atom_put_in_its_element_eV": null, "element_as": null, "change_of_net_moment_muB": null}, "ground_state": {"method": "r²SCAN", "program": "dft", "energy_above_hull_meV_per_atom": 48, "magnetic_order": "none"}, "notes_on_the_results": {"notes": ["Its energy isn't settled. One Zn lies 6.7 Å away, about as far as the supercell reaches, yet its bond to one Zn, which is 5.1 Å from the defect, goes from 3.18 to 3.82 Å. So the distortion may be that of the defect and its copies together, and a lone one's may differ. In a supercell of 48 atoms that repeats every 10.7 Å, the calculation gave 0.47 eV for the vacancy, against fcc Sr (space group Fm-3m, ferromagnetic in r²SCAN, unlike the real metal; the moments lower that metal by about 8 meV per Sr atom). The vacancy is set against the supercell relaxed without it, which lies 0.07 eV under the undistorted crystal. A lone vacancy's energy in this crystal may be very different, so nothing here counts as a value. A learned potential (PET-OMat) gave DFT its first guess.", "The remaining notes are on the crystal's structure and ground state.", "The crystal lies 48 meV per atom above another structure of this formula, a measured one (COD 2310343) in space group Imma."]}, "run_times": {"this_property": ["The learned potential PET-OMat, relaxations of a supercell with a vacancy (47 atoms, 1 defect position): 31 s on 16 vCPUs (Intel Xeon).", "r²SCAN relaxation in a fixed cell, 3 runs (16 k-points): from 34 s (47 atoms, 6 steps) to 75 s (48 atoms, 8 steps) on 16 vCPUs (AMD EPYC), summing to 2.7 min.", "r²SCAN single point, 4 runs: from 15 s (12 atoms, 756 k-points) to 4.9 min (48 atoms, 189 k-points) on 16 vCPUs (AMD EPYC), summing to 8.4 min.", "r²SCAN single point (12 atoms, 64 k-points): 11 s on 4 vCPUs (AMD EPYC).", "Together these used 3.1 vCPU-hours.", "Its runs, timed or not, include those on the perfect crystal, but not any shared ones behind its element's energy."]}}